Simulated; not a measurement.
{"formula": "FeNiIrZn", "space_group": "I-4m2", "property": "relaxed structure and formation energy", "method": {"name": "r²SCAN", "program": "dft", "known_error": "On magnetic metals in our tests, it missed measured formation enthalpies by 0.08 eV per atom and volumes by 2% on average. Its competing phases and elements may have used any of our builds. Put on one zero, their energies agreed within 0.13 meV per atom in nine of ten, but about one magnetic run in fifty ended in another state."}, "notes": ["A learned potential took the relaxation's first steps, and DFT finished it. No distortion of lower symmetry was looked for, except any that an order of spins or orbitals brings, so the crystal may be unstable against one.", "The values with spin–orbit coupling rest on a further run, with no atom moved and the spins started along c. All the others leave it out.", "The hull is built from a list of measured and predicted phases of these elements, in the same method. Most of those were relaxed by a learned potential and then loosely by DFT, which in a few left the potential's cell as it was.", "In our tests the cohesive energies of 22 transition metals missed by 0.4 eV per atom on average, and a compound carries its elements' errors in proportion.", "The states at the Fermi level are averaged over about 0.1 eV.", "Our list of phases has no other structure of this formula, so none was compared.", "r²SCAN puts the magnetic metals Cr, Fe and Co too low in energy beside many of their compounds, so one that has been made can seem unstable, most of all where that element is among its competing phases. In our tests, the formation energies of CoSb, Co₂P, Zr₂Co, HfCo₂, FeGe, FeSi and Cr₃Si lay about 0.1 to 0.2 eV per atom above measured ones, but those of Pt's alloys with Cr or Fe (CrPt₃, FePt, FePt₃ and Fe₃Pt) lay about as far below.", "r²SCAN can give a metal moments that are too large, or that the real one lacks, and can choose the wrong order."], "structure": {"cell": {"a": 3.976, "c": 6.396}, "sites": [["Fe", "2a", 0, 0, 0], ["Ni", "2c", 0, 0.5, 0.25], ["Ir", "2d", 0, 0.5, 0.75], ["Zn", "2b", 0, 0, 0.5]], "relaxed_in": "r²SCAN", "before_relaxation": {"source": "a calculated one from the Alexandria database", "space_group": "I-4m2", "cell": {"a": 3.888, "c": 6.845}, "sites": [["Fe", "2a", 0, 0, 0], ["Ni", "2c", 0, 0.5, 0.25], ["Ir", "2d", 0, 0.5, 0.75], ["Zn", "2b", 0, 0, 0.5]]}}, "values": {"formation_energy_eV_per_atom": -0.217, "energy_above_hull_meV_per_atom": 10, "cohesive_energy_eV_per_atom": 4.7, "band_gap_eV": 0.0, "states_at_fermi_level_per_eV_per_atom": 0.36, "unenhanced_sommerfeld_coefficient_mJ_per_K2_per_mol_of_atoms": 0.85, "density_g_per_cm3": 12.22, "volume_Å3_per_atom": 12.64, "magnetic_order": "ferromagnetic", "kind_of_order_is_decided_in_this_method": true, "net_moment_μB_per_formula_unit": 4.31, "formation_energy_with_spin_orbit_eV_per_atom": -0.209, "band_gap_with_spin_orbit_eV": 0.0, "states_at_fermi_level_with_spin_orbit_per_eV_per_atom": 0.38, "dimensions_of_bonding": 3, "is_polar": false, "nearest_neighbours_Å": {"Fe–Ir": 2.55, "Fe–Ni": 2.55, "Ni–Zn": 2.55}, "neighbours": {"Fe": "4 Ni at 2.55 Å, 4 Ir at 2.55 Å and 4 Zn at 2.81 Å", "Ni": "4 Fe at 2.55 Å, 4 Zn at 2.55 Å and 4 Ir at 2.81 Å", "Ir": "4 Fe at 2.55 Å, 4 Zn at 2.55 Å and 4 Ni at 2.81 Å", "Zn": "4 Ni at 2.55 Å, 4 Ir at 2.55 Å and 4 Fe at 2.81 Å"}, "shortest_distances_of_other_pairs_Å": {"Fe–Fe": 3.98, "Ni–Ni": 3.98, "Ir–Ir": 3.98, "Zn–Zn": 3.98}, "lowest_mixture_of_other_formulas": [{"formula": "FeIr", "space_group": "Pm-3m", "share_of_atoms": 0.5, "formation_energy_eV_per_atom": -0.2, "structure_is_by_analogy": true}, {"formula": "NiZn", "space_group": "P4/mmm", "share_of_atoms": 0.5, "formation_energy_eV_per_atom": -0.254, "structure_is_from": "the Materials Project"}], "energy_above_that_mixture_meV_per_atom": 10}, "notes_on_the_results": {"notes": ["The formation energy is relative to ferromagnetic bcc Fe, ferromagnetic fcc Ni, fcc Ir and hcp Zn."]}, "run_times": {"relaxation_and_ground_state": ["The learned potential PET-OMat, first guess at the structure, which DFT may not use (4 atoms): 7 s on 4 vCPUs (Intel Xeon).", "r²SCAN single point, 11 runs: from 7 s (4 atoms, 200 k-points, spin-polarised) to 35 s (16 atoms, 200 k-points, spin-polarised, light settings) on 4 vCPUs (AMD EPYC), summing to 3.3 min.", "r²SCAN single point, 3 runs (spin-polarised, light settings): from 10 s (8 atoms, 500 k-points) to 15 s (16 atoms, 216 k-points) on 16 vCPUs (AMD EPYC), summing to 39 s.", "r²SCAN relaxation, 2 runs (4 atoms, 800 k-points, spin-polarised): 17 s (2 steps) and 23 s (6 steps) on 4 vCPUs (AMD EPYC).", "r²SCAN relaxation, 3 runs (spin-polarised): from 17 s (8 atoms, 384 k-points, 6 steps) to 51 s (4 atoms, 17×17×17 k-mesh, 5 steps) on 16 vCPUs (AMD EPYC), summing to 90 s.", "r²SCAN single point with band energies (4 atoms, 17×17×17 k-mesh, bands at 424 k-points, spin-polarised): 24 s on 16 vCPUs (AMD EPYC).", "r²SCAN single point with density of states (4 atoms, 15×15×15 k-mesh, spin-polarised): 23 s on 16 vCPUs (AMD EPYC).", "r²SCAN+SOC single point with density of states (4 atoms, 15×15×15 k-mesh): 39 s on 16 vCPUs (AMD EPYC).", "Together these used 74 vCPU-minutes."]}}